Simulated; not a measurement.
{"formula": "C8H16CuIN2", "space_group": "C222_1", "property": "relaxed structure and formation energy", "method": {"name": "r²SCAN+rVV10", "program": "dft", "known_error": "On molecular and organic crystals with hydrogen in our tests, none with a Hubbard U, it put 14 formation energies 0.1 eV per atom below their measured enthalpies, and made volumes 5% too small, on average. Its competing phases and elements may have used any of our builds. Put on one zero, their energies agreed within 0.13 meV per atom in nine of ten, but about one magnetic run in fifty ended in another state."}, "notes": ["The values with spin–orbit coupling rest on a further run, with no atom moved. All the others leave it out.", "The hull is built from a list of measured and predicted phases of these elements, in the same method. Most of those were relaxed by a learned potential and then loosely by DFT, which in a few left the potential's cell as it was.", "In our tests the cohesive energies of 22 transition metals missed by 0.4 eV per atom on average, and a compound carries its elements' errors in proportion.", "The formation energy leaves out zero-point energy, which matters with so much hydrogen, and in our tests those of compounds rich in N–H bonds lay 0.06 to 0.19 eV per atom below their measured enthalpies.", "The cohesive energy is relative to free atoms, and not to free molecules.", "An organic compound can lie far above the hull and still keep, since its bonds change only over high barriers.", "The groups are judged by their atoms' distances, and leave out bonds to metals.", "A label such as H1 counts that element's sites, in the structure's order.", "The formation energy is relative to N₂ molecules, H₂ molecules, fcc Cu, graphite and solid I₂.", "Our list of phases has no other structure of this formula, so none was compared.", "r²SCAN binds monovalent Cu in halides too weakly against divalent Cu and the metal, by 0.3 to 0.5 eV for each Cu atom in our tests against measurement. So it makes the real CuCl, CuBr and CuI unstable, and halides with less Cu too stable.", "r²SCAN+rVV10 puts Cu's and Ag's filled d levels too high, so such a compound's gap is typically 0.6 to 1.1 eV too narrow, and can close."], "structure": {"cell": {"a": 8.867, "b": 12.865, "c": 9.562}, "sites": [["N", "8c", 0.165, 0.0451, 0.1334], ["H", "8c", 0.0854, 0.347, 0.414], ["H", "8c", 0.0976, 0.4714, 0.6239], ["H", "8c", 0.0696, 0.1684, 0.9197], ["H", "8c", 0.0886, 0.1968, 0.1714], ["H", "8c", 0.1544, 0.0278, 0.2372], ["H", "8c", 0.2082, 0.3665, 0.2717], ["H", "8c", 0.2122, 0.3152, 0.6668], ["H", "8c", 0.2008, 0.269, 0.9491], ["Cu", "4a", -0.0069, 0, 0], ["C", "8c", 0.1973, 0.3763, 0.3849], ["C", "8c", 0.1985, 0.4919, 0.4208], ["C", "8c", 0.1821, 0.1856, 0.9626], ["C", "8c", 0.1821, 0.1588, 0.1175], ["I", "4a", 0.7213, 0, 0]], "relaxed_in": "r²SCAN+rVV10", "before_relaxation": {"source": "a measured one from the Crystallography Open Database", "space_group": "C222_1", "cell": {"a": 8.997, "b": 12.98, "c": 9.804}, "sites": [["N", "8c", 0.1879, 0.0445, 0.131], ["H", "8c", 0.082, 0.3485, 0.4123], ["H", "8c", 0.0901, 0.4748, 0.6142], ["H", "8c", 0.1058, 0.1671, 0.9252], ["H", "8c", 0.1228, 0.1921, 0.1618], ["H", "8c", 0.1697, 0.0259, 0.219], ["H", "8c", 0.1926, 0.3688, 0.2918], ["H", "8c", 0.2033, 0.3202, 0.6567], ["H", "8c", 0.2197, 0.2567, 0.9513], ["Cu", "4a", 0.0152, 0, 0], ["C", "8c", 0.1785, 0.3769, 0.3893], ["C", "8c", 0.1792, 0.4929, 0.4241], ["C", "8c", 0.2024, 0.1835, 0.9634], ["C", "8c", 0.204, 0.1572, 0.1159], ["I", "4a", 0.7478, 0, 0]]}}, "values": {"formation_energy_eV_per_atom": -0.151, "energy_above_hull_meV_per_atom": 111, "cohesive_energy_eV_per_atom": 4.23, "band_gap_eV": 3.01, "gap_is_direct": false, "least_direct_gap_eV": 3.02, "density_g_per_cm3": 2.01, "volume_Å3_per_atom": 9.74, "magnetic_order": "none", "formation_energy_with_spin_orbit_eV_per_atom": -0.15, "band_gap_with_spin_orbit_eV": 2.99, "least_direct_gap_with_spin_orbit_eV": 3.01, "covalent_groups_of_non_metals_per_formula_unit": {"C8H16N2": 1}, "dimensions_of_bonding": 0, "is_polar": false, "nearest_neighbours_Å": {"N–H": 1.02, "H–C": 1.09, "N–Cu": 2.07, "Cu–I": 2.41}, "neighbours": {"N": "1 H at 1.02 Å, 2 C at 1.48 Å (C–N–C 110°) and 1 Cu at 2.07 Å", "H1, H2, H3, H4, H6, H7 and H8": "1 C at 1.09 to 1.10 Å", "H5": "1 N at 1.02 Å, facing 1 I at 2.77 Å (N–H···I 151°)", "Cu": "2 N at 2.07 Å (85° apart) and 1 I at 2.41 Å [CuN₂I, flat, with angles of 85 and 137°]", "C1 and C3": "2 H at 1.09 to 1.10 Å (107° apart) and 2 C at 1.52 to 1.53 Å (C–C–C 111 to 113°)", "C2": "1 H at 1.10 Å, 1 N at 1.48 Å and 2 C at 1.53 Å", "C4": "2 H at 1.09 and 1.10 Å (108° apart), 1 N at 1.48 Å and 1 C at 1.52 Å (N–C–C 109°)", "I": "1 Cu at 2.41 Å"}, "lowest_mixture_of_other_formulas": [{"formula": "CH4", "space_group": "I-43m", "share_of_atoms": 0.402, "formation_energy_eV_per_atom": -0.258, "structure_is_from": "the Materials Project"}, {"formula": "NH4I", "space_group": "P4/nmm", "share_of_atoms": 0.214, "formation_energy_eV_per_atom": -0.499, "structure_is_from": "the Materials Project"}, {"formula": "C", "share_of_atoms": 0.205}, {"formula": "NH3", "space_group": "P2_13", "share_of_atoms": 0.143, "formation_energy_eV_per_atom": -0.365, "structure_is_from": "the Materials Project"}, {"formula": "Cu", "share_of_atoms": 0.036}], "energy_above_that_mixture_meV_per_atom": 111}, "measured": ["Measured at 143 K: a = 8.997 Å, b = 12.980 Å and c = 9.804 Å (Journal of the American Chemical Society, 2008; COD 4108353). The relaxed volume is 4.7% smaller. In the measured cell, the relaxed fractional coordinates put every atom but H within 0.24 Å of its measured place, and every H within 0.34 Å. A measured place of H is often rough, above all where it was found with X-rays, which hardly see H and put it too near the atom that it is bonded to."], "notes_on_the_results": {"notes": ["DFT reaches this structure both by itself and after a learned potential has taken the relaxation's first steps. No distortion of lower symmetry was looked for, except any that an order of spins or orbitals brings, so the crystal may be unstable against one.", "The strongest bonds, judged by their lengths, form separate CuC₈N₂H₁₆I groups, and the shortest contact between those is H–H at 2.17 Å. Between atoms other than H it is N–N at 3.68 Å.", "No moments survive from a start with parallel spins.", "The band gap is indirect, from the zone-boundary point k = (0, 1, 0) to Γ. The least direct gap lies at Γ. Here k is in the reciprocal axes of the conventional cell."]}, "run_times": {"relaxation_and_ground_state": ["The learned potential PET-MAD, first guess at the structure, which DFT may not use (56 atoms): 26 s on 4 vCPUs (AMD EPYC).", "r²SCAN+rVV10 single point, 3 runs (56 atoms, 16 k-points): from 8 s to 13 s (spin-polarised) on 16 vCPUs (AMD EPYC), summing to 33 s.", "r²SCAN+rVV10 relaxation, 4 runs (56 atoms): from 17 s (16 k-points, 7 steps) to 30 s (16 k-points, 11 steps) on 16 vCPUs (AMD EPYC), summing to 85 s.", "r²SCAN+rVV10 single point with band energies, 2 runs (56 atoms, 3×3×3 k-mesh): 17 s (bands at 14 k-points) and 20 s (bands at 32 k-points) on 16 vCPUs (AMD EPYC).", "r²SCAN+rVV10+SOC single point with band energies (56 atoms, 16 k-points, bands at 11 k-points): 38 s on 16 vCPUs (AMD EPYC).", "Together these used 53 vCPU-minutes."]}}